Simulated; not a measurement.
{"material": "amorphous Al₄₇Sr₁₉Hf₁₈La₁₆ oxide", "family": "amorphous high-κ oxides", "design": {"base": "Al", "second": "Sr", "second_percent": 19, "third": "La", "third_percent": 16, "fourth": "Hf", "fourth_percent": 18, "nitrogen": 0}, "nominal_atomic_percent": {"Al": 18.84, "Hf": 7.21, "La": 6.41, "O": 59.92, "Sr": 7.62}, "method": "One cell of this glass, which learned potentials quenched from the melt and DFT then relaxed. One cell's values scatter about the glass's. Springs kept the hot anions from pairing. So fast a quench leaves more disorder than a real glass has, and the composition may really crystallise or unmix. VASP then calculated the cells in r²SCAN+rVV10 at one k-point, without spin. A cell counts as relaxed if no force is over 0.15 eV/Å. A learned potential proposes how the ions follow a strain or a field, and directions in which it slides are pinned. That can leave one cell's modulus a fifth too high. The moduli are Voigt's averages, an upper bound. Neighbours are counted within 1.32 times the cation's usual distance to its three nearest anions, and their means are over the cations. The mean bond length averages each kind of bond's median. The formation energy is from the elements' crystals and molecules, whose runs had their own cutoff and k-meshes, with no correction. The electrons' responses are plain r²SCAN's. The spectrum is of independent electrons on a finer mesh, with the empty bands raised by HSE06's shift. Tauc's line is fitted where α is 30,000 to 200,000 per cm, and no gap is given where it ends well below the cells' lowest transitions. The index is at 633 nm, from ε∞ in a finite field, with that spectrum's dispersion.", "check_against_measurements": {"summary": "Against measurements on dense films and bulk glasses of oxides and oxynitrides, this method's mean error, and its root-mean-square error in a change, were: density 1% low and 5% (45 cases); Young's modulus 18% low and 21% (29 cases); index 1% high and 3% (34 cases); dielectric constant κ 3% low and 37% (76 cases); Tauc gap 13% low and 23% (31 cases, and 1 with no value). Over amorphous materials of all sorts, they were 1% high and 2% for 50 bond lengths, and 1% high and 13% for 53 coordination numbers. No formation energy or thermal conductivity was compared.", "properties": {"density": {"bar": "met", "least_change_taken_as_resolved": "12%"}, "Young's modulus": {"bar": "missed, with an error in a change of 21% (23% among films), against a bar of 11% and 64% for predicting no change", "least_change_taken_as_resolved": "26%"}, "refractive index": {"bar": "missed, with an error in a change of 4.1% among films, against a bar of 3.5% and 19% for predicting no change", "least_change_taken_as_resolved": "7%"}, "dielectric constant κ": {"bar": "missed, with an error in a change of 37% (45% among films), against a bar of 15% and 90% for predicting no change", "least_change_taken_as_resolved": "57%"}, "Tauc gap": {"bar": "missed, with an error in a change of 23%, against a bar of 9% and 39% for predicting no change", "least_change_taken_as_resolved": "26%"}, "mean bond length": {"bar": "missed, with an error in a change of 2.7% among films, against a bar of 2% and 22% for predicting no change", "least_change_taken_as_resolved": "4%"}, "mean coordination number": {"bar": "missed, with an error in a change of 13% (15% among films), against a bar of 10% and 69% for predicting no change", "least_change_taken_as_resolved": "17%"}}}, "atoms_in_the_cell": {"Al": 18, "Hf": 7, "La": 6, "O": 57, "Sr": 7}, "density_g_per_cm3": 5.175, "youngs_modulus_gpa": 92.754, "mean_coordination": 5.395, "mean_bond_length_angstrom": 2.154, "formation_energy_ev_per_atom": -3.395, "static_dielectric_constant": 12.977, "refractive_index": 1.823, "tauc_gap_ev": 5.727, "bulk_modulus_gpa": 82.29, "shear_modulus_gpa": 35.344, "electronic_dielectric_constant": 3.251, "hse06_gap_between_levels_at_gamma_ev": 5.068, "failures": [], "structure_from_the_learned_potential": {"cubic_cell_side_angstrom": 10.978, "positions_angstrom": {"Al": [[10.846, 3.724, 1.481], [7.544, 7.7, 10.853], [10.523, 5.479, 6.668], [2.264, 10.39, 9.959], [9.354, 1.796, 3.925], [2.915, 4.113, 1.2], [10.543, 10.937, 5.727], [10.172, 8.36, 5.084], [0.499, 3.228, 4.534], [7.106, 2.88, 3.16], [5.111, 2.225, 0.633], [3.359, 4.461, 4.628], [9.589, 1.258, 8.807], [2.368, 5.321, 7.558], [1.71, 7.077, 5.432], [3.517, 6.843, 2.752], [1.218, 2.413, 10.22], [0.64, 9.167, 7.658]], "Hf": [[10.023, 9.209, 10.848], [8.466, 10.175, 2.652], [7.636, 0.744, 6.217], [5.843, 5.324, 1.993], [2.64, 10.068, 5.519], [4.941, 2.005, 5.587], [4.3, 4.378, 9.4]], "La": [[4.694, 9.149, 0.539], [6.911, 4.768, 6.363], [1.285, 8.965, 2.322], [7.78, 3.936, 10.221], [1.462, 2.093, 7.235], [6.167, 8.624, 4.757]], "O": [[2.85, 10.442, 3.615], [1.041, 10.738, 6.863], [8.216, 1.374, 2.589], [3.584, 2.484, 1.512], [8.879, 8.401, 3.901], [4.272, 9.116, 5.867], [10.287, 10.299, 1.681], [9.621, 0.916, 7.018], [2.357, 10.333, 0.744], [8.885, 5.678, 7.091], [7.14, 6.219, 0.764], [1.316, 4.719, 1.713], [7.128, 10.158, 7.244], [6.05, 0.312, 5.033], [6.441, 3.261, 1.365], [2.216, 3.161, 4.363], [3.722, 5.07, 2.975], [5.227, 2.686, 9.939], [6.37, 7.007, 6.327], [1.869, 8.292, 6.693], [0.935, 9.179, 9.402], [10.889, 2.483, 8.998], [4.389, 4.964, 0.466], [5.473, 2.467, 3.7], [10.956, 7.693, 0.958], [2.6, 5.626, 5.806], [3.818, 9.751, 9.445], [6.545, 9.722, 2.698], [7.195, 4.736, 3.338], [0.404, 9.597, 4.633], [9.651, 10.706, 9.633], [5.262, 7.133, 2.831], [9.035, 7.646, 9.916], [10.93, 6.736, 5.269], [3.039, 3.71, 7.83], [8.273, 8.871, 0.997], [6.094, 4.966, 8.707], [2.312, 3.828, 10.419], [3.315, 0.937, 6.08], [0.088, 3.954, 6.02], [0.414, 2.24, 0.759], [3.306, 6.139, 8.791], [2.453, 7.541, 3.949], [0.069, 1.466, 4.729], [5.407, 0.491, 0.562], [0.736, 5.823, 7.904], [2.991, 7.552, 1.261], [4.722, 4.029, 5.608], [6.305, 2.098, 7.0], [8.065, 2.61, 4.829], [10.068, 8.97, 6.757], [10.359, 3.262, 3.168], [6.224, 8.326, 9.929], [9.574, 4.553, 0.667], [8.071, 2.009, 9.201], [9.002, 0.019, 4.655], [2.056, 1.071, 9.435]], "Sr": [[1.275, 6.323, 10.458], [1.686, 1.242, 2.426], [4.917, 0.384, 2.884], [9.203, 6.372, 2.255], [4.616, 7.957, 7.987], [8.093, 7.994, 7.801], [6.011, 0.491, 9.118]]}}, "structure_relaxed_by_dft": {"cubic_cell_side_angstrom": 10.952, "positions_angstrom": {"Al": [[10.816, 3.708, 1.47], [7.546, 7.661, 10.822], [10.493, 5.465, 6.645], [2.276, 10.368, 9.937], [9.335, 1.774, 3.92], [2.915, 4.117, 1.212], [10.503, 10.891, 5.724], [10.136, 8.339, 5.06], [0.496, 3.218, 4.508], [7.096, 2.878, 3.162], [5.098, 2.223, 0.626], [3.35, 4.449, 4.623], [9.573, 1.254, 8.783], [2.356, 5.301, 7.547], [1.702, 7.057, 5.424], [3.516, 6.829, 2.756], [1.221, 2.418, 10.183], [0.628, 9.14, 7.656]], "Hf": [[10.002, 9.19, 10.827], [8.439, 10.158, 2.633], [7.621, 0.77, 6.218], [5.826, 5.301, 2.007], [2.608, 10.031, 5.502], [4.915, 2.004, 5.589], [4.293, 4.377, 9.382]], "La": [[4.718, 9.114, 0.539], [6.904, 4.755, 6.317], [1.298, 8.947, 2.301], [7.756, 3.901, 10.193], [1.441, 2.083, 7.192], [6.147, 8.625, 4.756]], "O": [[2.856, 10.414, 3.599], [1.028, 10.702, 6.854], [8.187, 1.372, 2.584], [3.579, 2.484, 1.511], [8.84, 8.391, 3.88], [4.248, 9.092, 5.86], [10.268, 10.28, 1.67], [9.6, 0.928, 6.997], [2.375, 10.319, 0.748], [8.858, 5.679, 7.067], [7.124, 6.208, 0.786], [1.312, 4.696, 1.744], [7.105, 10.12, 7.202], [6.036, 0.343, 5.023], [6.422, 3.253, 1.375], [2.218, 3.139, 4.369], [3.721, 5.056, 2.973], [5.216, 2.678, 9.908], [6.36, 6.984, 6.295], [1.853, 8.267, 6.686], [0.958, 9.143, 9.396], [10.86, 2.49, 8.969], [4.396, 4.952, 0.471], [5.457, 2.499, 3.709], [10.92, 7.675, 0.97], [2.587, 5.606, 5.798], [3.832, 9.739, 9.416], [6.517, 9.711, 2.685], [7.209, 4.729, 3.339], [0.411, 9.563, 4.614], [9.67, 10.665, 9.576], [5.257, 7.119, 2.844], [9.039, 7.612, 9.891], [10.895, 6.72, 5.251], [3.022, 3.688, 7.822], [8.236, 8.871, 0.973], [6.093, 4.96, 8.69], [2.307, 3.837, 10.406], [3.298, 0.919, 6.071], [0.075, 3.942, 5.992], [0.411, 2.232, 0.741], [3.294, 6.125, 8.776], [2.445, 7.527, 3.944], [0.07, 1.452, 4.725], [5.406, 0.491, 0.56], [0.726, 5.808, 7.884], [2.998, 7.531, 1.258], [4.709, 4.035, 5.612], [6.286, 2.112, 6.994], [8.049, 2.598, 4.826], [10.034, 8.979, 6.723], [10.322, 3.236, 3.149], [6.229, 8.29, 9.89], [9.566, 4.559, 0.64], [8.04, 1.969, 9.168], [8.97, 0.014, 4.643], [2.055, 1.071, 9.405]], "Sr": [[1.216, 6.293, 10.416], [1.674, 1.231, 2.411], [4.901, 0.412, 2.878], [9.181, 6.338, 2.27], [4.613, 7.93, 7.965], [8.068, 7.974, 7.788], [5.944, 0.472, 9.076]]}}, "run_times": ["melt and quench on the learned potential PET-MAD-S 1.6 (with VASP's single points, to correct its pressure), 6 runs (95 to 102 atoms): 6,127 to 7,832 s each on 4 vCPUs (AMD EPYC).", "r²SCAN+rVV10 relaxation in VASP, 6 runs (95 to 102 atoms): 427 to 1,310 s each on 16 vCPUs (AMD EPYC, Intel Xeon).", "r²SCAN response to a field in VASP, 4 runs (95 to 102 atoms): 1,554 to 4,990 s each on 16 vCPUs (AMD EPYC).", "r²SCAN+rVV10 force constants in VASP, 4 runs (95 to 102 atoms): 662 to 1,087 s each on 16 vCPUs (AMD EPYC).", "r²SCAN+rVV10 elastic constants in VASP, 6 runs (95 to 102 atoms): 1,091 to 2,996 s each on 16 vCPUs (AMD EPYC).", "HSE06 levels in VASP, 4 runs (95 to 102 atoms): 159 to 427 s each on 16 vCPUs (AMD EPYC, Intel Xeon).", "r²SCAN optical spectrum in VASP, 4 runs (95 to 102 atoms): 936 to 1,352 s each on 16 vCPUs (AMD EPYC)."]}